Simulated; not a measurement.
{"material": "Sb(0001) on W₂C(101) (ζ-Fe₂N structure)", "family": "metal films on conducting carbides and nitrides", "design": {"metal": "Sb(0001)", "substrate": "W2C(101)"}, "interface": "Sb(0001) on W₂C(101) (ζ-Fe₂N structure)", "metal_structure": "α-arsenic", "model": "A clean film on a clean face, at 0 K. It is strained to a common cell with at least six of its atoms to a layer, and never to a smaller one or a multiple of that, even where the two lattices match, so it usually meets the face at many different sites. The work of adhesion is the work to part them, or twice the metal's surface energy if that is less. The contact angle follows from it by the Young–Dupré equation.", "method": "r²SCAN+rVV10 with PAW at 450 eV, in the DFT code. The learned potential PET-MAD searched for the face's reconstruction and the film's placing, and DFT relaxed the lowest that it found, with the ceramic's lower half held and the film's outer layers rigid. There is no dipole correction. Each material's crystal and surface energy, and an insulator's band edges, were calculated once beforehand, and aren't among this design's timed runs.", "check_against_measurements": {"summary": "The work of adhesion was compared with published wetting, mostly read at second hand (Samsonov 1980, Xiao 1996, Nicholas 1998, Frage 2002, and others). Nearly all is of liquid drops, whose works were divided by 0.78, the median ratio of the liquids' measured tensions to the calculated surface energies. Only six pairs on these crystals were scored, too few for a verdict. Changes between Ag, Cu, Co and Ni on TiN were 0.89 J/m² off, against 1.68 for predicting none. The one change of substrate was 2.7 J/m² off, against a single doubtful angle for Co on ZrN, so the least change is supported only for a change of metal. On TiN and TiC, Ag, Cu, Co and Sn came out 0.5 to 1.2 J/m² too high. Pairs that reacted in the laboratory or were disputed were left out, though some are allowed here, such as Co on TiC. The angle was not scored, and the height is unchecked. Those six are all on the rock salt structure. Two that were found later, Cu on Mo₂C and Ag on Ti₂SnC, were missed by 0.1 and 0.2 J/m². The second was calculated to wet fully, so its value is just twice silver's surface energy. The other structures are unchecked, as are films of Sb, Bi and compounds.", "properties": {"work of adhesion": {"bar": "missed, with an error in a change of 1.30 J/m² where at most 0.45 was allowed, on 4 independent changes where 8 were needed", "least_change_taken_as_resolved": "1.5 J/m²"}}}, "work_of_adhesion_J_per_m2": 0.6, "work_to_part_J_per_m2": 1.58, "work_to_part_before_sides_relax_J_per_m2": 2.06, "work_to_part_by_PET_MAD_J_per_m2": 1.18, "given_back_as_sides_relax_J_per_m2": {"film": 0.31, "ceramic": 0.17}, "contact_angle_degrees": 0, "metal_surface_energy_J_per_m2": 0.3, "ceramic_surface_energy_mean_of_both_faces_J_per_m2": 3.32, "first_layer_above_highest_ceramic_atom_angstrom": 2.23, "first_layer_to_nearest_ceramic_atom": {"Sb–W": {"least_angstrom": 2.67, "mean_angstrom": 2.75, "film_atoms": 8, "film_atoms_near_the_least": 8, "near_means_within_angstrom": 0.35}, "Sb–C": {"least_angstrom": 2.92, "mean_angstrom": 3.25, "film_atoms": 8, "film_atoms_near_the_least": 5, "near_means_within_angstrom": 0.35}}, "in_the_top_angstrom_of_a_cell_of_the_bare_face": "2 C and 4 W", "area_angstrom2": 127.6, "film_principal_strains": [0.051, -0.0645], "angle_as_laid_between_film_shortest_in_plane_bond_and_face_shortest_repeat_degrees": 0.0, "k_mesh": [4, 2, 1], "crystals": ["W₂C is indexed in Pbcn, with a = 4.710 Å, b = 6.064 Å, c = 5.195 Å, as DFT relaxed it. It started from the Materials Project's entry mp-2034, which PET-MAD relaxed first.", "Sb is indexed in R-3m, with a = 4.328 Å, c = 11.344 Å, as DFT relaxed it. It started from the Crystallography Open Database's entry 9009655, which PET-MAD relaxed first."], "structure_relaxed_by_PET_MAD": {"cell_angstrom": [[-7.013, 0.0, 0.0], [0.0, -18.193, 0.0], [0.0, 0.0, 31.698]], "elements": ["W", "W", "W", "W", "W", "W", "C", "C", "C", "C", "C", "C", "W", "W", "W", "W", "W", "W", "W", "W", "W", "W", "W", "W", "C", "C", "C", "C", "C", "C", "W", "W", "W", "W", "W", "W", "W", "W", "W", "W", "W", "W", "C", "C", "C", "C", "C", "C", "W", "W", "W", "W", "W", "W", "W", "W", "W", "W", "W", "W", "C", "C", "C", "C", "C", "C", "W", "W", "W", "W", "W", "W", "W", "W", "W", "W", "W", "W", "C", "C", "C", "C", "C", "C", "W", "W", "W", "W", "W", "W", "W", "W", "W", "W", "W", "W", "C", "C", "C", "C", "C", "C", "W", "W", "W", "W", "W", "W", "Sb", "Sb", "Sb", "Sb", "Sb", "Sb", "Sb", "Sb", "Sb", "Sb", "Sb", "Sb", "Sb", "Sb", "Sb", "Sb", "Sb", "Sb", "Sb", "Sb", "Sb", "Sb", "Sb", "Sb", "Sb", "Sb", "Sb", "Sb", "Sb", "Sb", "Sb", "Sb", "Sb", "Sb", "Sb", "Sb", "Sb", "Sb", "Sb", "Sb", "Sb", "Sb", "Sb", "Sb", "Sb", "Sb", "Sb", "Sb"], "positions_angstrom": [[-6.372, -9.861, 5.741], [-6.372, -3.797, 5.741], [-6.372, -15.926, 5.741], [-6.339, -6.83, 5.764], [-6.339, -0.765, 5.764], [-6.339, -12.894, 5.764], [-1.356, -6.831, 5.712], [-1.356, -0.767, 5.712], [-1.356, -12.895, 5.712], [-4.879, -8.351, 5.5], [-4.879, -2.286, 5.5], [-4.879, -14.415, 5.5], [-3.344, -6.97, 6.175], [-3.344, -0.906, 6.175], [-3.344, -13.035, 6.175], [-3.362, -9.738, 6.168], [-3.362, -3.673, 6.168], [-3.362, -15.802, 6.168], [-1.201, -8.362, 7.194], [-1.201, -2.298, 7.194], [-1.201, -14.427, 7.194], [-1.197, -11.386, 7.227], [-1.197, -5.322, 7.227], [-1.197, -17.451, 7.227], [-3.292, -11.38, 7.456], [-3.292, -5.315, 7.456], [-3.292, -17.444, 7.456], [-1.377, -9.886, 5.686], [-1.377, -3.821, 5.686], [-1.377, -15.95, 5.686], [-5.376, -11.367, 7.699], [-5.376, -5.303, 7.699], [-5.376, -17.431, 7.699], [-5.358, -8.379, 7.8], [-5.358, -2.315, 7.8], [-5.358, -14.444, 7.8], [-3.115, -9.867, 8.934], [-3.115, -3.803, 8.934], [-3.115, -15.932, 8.934], [-3.112, -6.82, 8.939], [-3.112, -0.756, 8.939], [-3.112, -12.885, 8.939], [-1.658, -8.361, 9.224], [-1.658, -2.296, 9.224], [-1.658, -14.425, 9.224], [-5.175, -6.798, 9.216], [-5.175, -0.734, 9.216], [-5.175, -12.863, 9.216], [-0.227, -6.809, 9.477], [-0.227, -0.745, 9.477], [-0.227, -12.874, 9.477], [-0.185, -9.842, 9.523], [-0.185, -3.777, 9.523], [-0.185, -15.906, 9.523], [-5.068, -8.365, 10.665], [-5.054, -2.3, 10.682], [-5.045, -14.438, 10.643], [-5.004, -11.4, 10.718], [-4.99, -5.332, 10.726], [-4.99, -17.472, 10.728], [-0.09, -11.39, 10.943], [-0.082, -5.32, 10.948], [-0.077, -17.466, 10.954], [-3.613, -9.841, 11.021], [-3.595, -3.765, 11.037], [-3.59, -15.913, 11.024], [-2.184, -11.377, 11.238], [-2.18, -5.312, 11.238], [-2.167, -17.451, 11.256], [-2.138, -8.355, 11.269], [-2.12, -2.28, 11.295], [-2.134, -14.407, 11.278], [-7.009, -9.872, 12.415], [-7.0, -3.784, 12.398], [-7.002, -15.908, 12.378], [-6.945, -6.822, 12.423], [-6.926, -0.715, 12.529], [-6.935, -12.836, 12.479], [-2.023, -6.817, 12.735], [-1.988, -0.727, 12.799], [-2.014, -12.857, 12.746], [-5.534, -8.374, 12.728], [-5.515, -2.276, 12.753], [-5.522, -14.413, 12.657], [-4.118, -6.804, 12.964], [-4.066, -0.715, 12.942], [-4.102, -12.854, 12.94], [-4.038, -9.84, 13.092], [-4.009, -3.727, 13.129], [-4.008, -15.86, 13.099], [-1.84, -8.488, 14.026], [-1.796, -2.389, 14.096], [-1.772, -14.514, 14.013], [-1.97, -11.327, 14.17], [-1.928, -5.254, 14.099], [-1.922, -17.311, 14.194], [-0.465, -9.969, 14.637], [-0.414, -3.857, 14.605], [-0.374, -15.967, 14.64], [-3.978, -11.433, 14.539], [-3.932, -5.358, 14.491], [-3.928, -17.468, 14.513], [-5.968, -11.454, 14.624], [-5.967, -5.369, 14.615], [-5.922, -17.457, 14.545], [-6.142, -8.414, 14.672], [-6.047, -2.36, 14.704], [-6.078, -14.42, 14.601], [-5.22, -9.26, 17.099], [-8.004, -6.871, 16.162], [-5.602, -14.161, 17.221], [-9.008, -11.897, 16.883], [-5.682, -18.772, 16.952], [-9.145, -16.606, 16.979], [-5.46, -23.148, 17.287], [-9.275, -20.776, 16.862], [-9.784, -9.547, 18.422], [-6.581, -7.243, 18.743], [-10.056, -14.186, 18.456], [-6.523, -11.643, 18.251], [-10.304, -18.695, 18.572], [-6.775, -16.481, 18.609], [-9.973, -23.029, 18.521], [-6.87, -20.922, 18.497], [-7.552, -9.598, 20.906], [-4.046, -7.324, 20.906], [-7.552, -14.147, 20.906], [-4.046, -11.872, 20.906], [-7.552, -18.695, 20.906], [-4.046, -16.421, 20.906], [-7.552, -23.243, 20.906], [-4.046, -20.969, 20.906], [-5.215, -9.598, 22.417], [-8.721, -7.324, 22.417], [-5.215, -14.147, 22.417], [-8.721, -11.872, 22.417], [-5.215, -18.695, 22.417], [-8.721, -16.421, 22.417], [-5.215, -23.243, 22.417], [-8.721, -20.969, 22.417], [-9.89, -9.598, 24.688], [-6.384, -7.324, 24.688], [-9.89, -14.147, 24.688], [-6.384, -11.873, 24.688], [-9.89, -18.695, 24.688], [-6.384, -16.421, 24.688], [-9.89, -23.243, 24.688], [-6.384, -20.969, 24.688], [-7.552, -9.598, 26.198], [-4.046, -7.324, 26.198], [-7.552, -14.147, 26.198], [-4.046, -11.872, 26.198], [-7.552, -18.695, 26.198], [-4.046, -16.421, 26.198], [-7.552, -23.243, 26.198], [-4.046, -20.969, 26.198]]}, "structure_relaxed_by_DFT": {"cell_angstrom": [[-7.013, 0.0, 0.0], [0.0, -18.193, 0.0], [0.0, 0.0, 31.698]], "elements": ["W", "W", "W", "W", "W", "W", "C", "C", "C", "C", "C", "C", "W", "W", "W", "W", "W", "W", "W", "W", "W", "W", "W", "W", "C", "C", "C", "C", "C", "C", "W", "W", "W", "W", "W", "W", "W", "W", "W", "W", "W", "W", "C", "C", "C", "C", "C", "C", "W", "W", "W", "W", "W", "W", "W", "W", "W", "W", "W", "W", "C", "C", "C", "C", "C", "C", "W", "W", "W", "W", "W", "W", "W", "W", "W", "W", "W", "W", "C", "C", "C", "C", "C", "C", "W", "W", "W", "W", "W", "W", "W", "W", "W", "W", "W", "W", "C", "C", "C", "C", "C", "C", "W", "W", "W", "W", "W", "W", "Sb", "Sb", "Sb", "Sb", "Sb", "Sb", "Sb", "Sb", "Sb", "Sb", "Sb", "Sb", "Sb", "Sb", "Sb", "Sb", "Sb", "Sb", "Sb", "Sb", "Sb", "Sb", "Sb", "Sb", "Sb", "Sb", "Sb", "Sb", "Sb", "Sb", "Sb", "Sb", "Sb", "Sb", "Sb", "Sb", "Sb", "Sb", "Sb", "Sb", "Sb", "Sb", "Sb", "Sb", "Sb", "Sb", "Sb", "Sb"], "positions_angstrom": [[-6.372, -9.861, 5.741], [-6.372, -3.797, 5.741], [-6.372, -15.926, 5.741], [-6.339, -6.83, 5.764], [-6.339, -0.765, 5.764], [-6.339, -12.894, 5.764], [-1.356, -6.831, 5.712], [-1.356, -0.767, 5.712], [-1.356, -12.895, 5.712], [-4.879, -8.351, 5.5], [-4.879, -2.286, 5.5], [-4.879, -14.415, 5.5], [-3.344, -6.97, 6.175], [-3.344, -0.906, 6.175], [-3.344, -13.035, 6.175], [-3.362, -9.738, 6.168], [-3.362, -3.673, 6.168], [-3.362, -15.802, 6.168], [-1.201, -8.362, 7.194], [-1.201, -2.298, 7.194], [-1.201, -14.427, 7.194], [-1.197, -11.386, 7.227], [-1.197, -5.322, 7.227], [-1.197, -17.451, 7.227], [-3.292, -11.38, 7.456], [-3.292, -5.315, 7.456], [-3.292, -17.444, 7.456], [-1.377, -9.886, 5.686], [-1.377, -3.821, 5.686], [-1.377, -15.95, 5.686], [-5.376, -11.367, 7.699], [-5.376, -5.303, 7.699], [-5.376, -17.431, 7.699], [-5.358, -8.379, 7.8], [-5.358, -2.315, 7.8], [-5.358, -14.444, 7.8], [-3.115, -9.867, 8.934], [-3.115, -3.803, 8.934], [-3.115, -15.932, 8.934], [-3.112, -6.82, 8.939], [-3.112, -0.756, 8.939], [-3.112, -12.885, 8.939], [-1.658, -8.361, 9.224], [-1.658, -2.296, 9.224], [-1.658, -14.425, 9.224], [-5.175, -6.798, 9.216], [-5.175, -0.734, 9.216], [-5.175, -12.863, 9.216], [-0.227, -6.809, 9.477], [-0.227, -0.745, 9.477], [-0.227, -12.874, 9.477], [-0.185, -9.842, 9.523], [-0.185, -3.777, 9.523], [-0.185, -15.906, 9.523], [-5.043, -8.368, 10.663], [-5.044, -2.309, 10.674], [-5.034, -14.439, 10.642], [-4.993, -11.401, 10.725], [-4.987, -5.341, 10.734], [-4.984, -17.473, 10.73], [-0.076, -11.38, 10.946], [-0.072, -5.317, 10.945], [-0.065, -17.456, 10.944], [-3.59, -9.855, 11.032], [-3.586, -3.776, 11.058], [-3.583, -15.921, 11.039], [-2.159, -11.393, 11.212], [-2.161, -5.32, 11.225], [-2.152, -17.454, 11.228], [-2.157, -8.329, 11.268], [-2.136, -2.264, 11.272], [-2.146, -14.406, 11.274], [-6.999, -9.86, 12.428], [-7.003, -3.776, 12.404], [-7.008, -15.901, 12.383], [-6.948, -6.803, 12.431], [-6.943, -0.718, 12.49], [-6.941, -12.81, 12.48], [-2.014, -6.781, 12.72], [-1.992, -0.701, 12.764], [-2.009, -12.842, 12.734], [-5.537, -8.352, 12.705], [-5.53, -2.268, 12.705], [-5.542, -14.39, 12.642], [-4.108, -6.773, 12.948], [-4.072, -0.706, 12.926], [-4.097, -12.836, 12.939], [-4.036, -9.802, 13.079], [-4.016, -3.694, 13.124], [-4.036, -15.834, 13.104], [-1.84, -8.484, 13.97], [-1.804, -2.366, 14.047], [-1.792, -14.538, 13.954], [-1.93, -11.327, 14.166], [-1.929, -5.245, 14.114], [-1.919, -17.325, 14.169], [-0.442, -9.949, 14.641], [-0.406, -3.815, 14.599], [-0.37, -15.973, 14.65], [-3.939, -11.417, 14.511], [-3.918, -5.365, 14.503], [-3.915, -17.48, 14.488], [-5.925, -11.442, 14.572], [-5.958, -5.353, 14.569], [-5.915, -17.453, 14.48], [-6.128, -8.416, 14.648], [-6.039, -2.338, 14.656], [-6.111, -14.413, 14.58], [-5.155, -9.153, 17.052], [-7.977, -6.892, 16.12], [-5.567, -14.145, 17.178], [-8.97, -11.858, 16.883], [-5.663, -18.572, 16.921], [-9.121, -16.5, 16.937], [-5.452, -23.102, 17.226], [-9.252, -20.702, 16.807], [-9.685, -9.478, 18.336], [-6.547, -7.19, 18.747], [-10.068, -14.149, 18.468], [-6.443, -11.579, 18.156], [-10.304, -18.604, 18.505], [-6.805, -16.371, 18.642], [-9.937, -22.984, 18.387], [-6.827, -20.804, 18.345], [-7.582, -9.555, 20.784], [-4.075, -7.281, 20.784], [-7.582, -14.103, 20.784], [-4.075, -11.829, 20.784], [-7.582, -18.652, 20.784], [-4.075, -16.377, 20.784], [-7.582, -23.2, 20.784], [-4.075, -20.926, 20.784], [-5.244, -9.555, 22.294], [-8.75, -7.281, 22.294], [-5.244, -14.103, 22.294], [-8.75, -11.829, 22.294], [-5.244, -18.652, 22.294], [-8.75, -16.377, 22.294], [-5.244, -23.2, 22.294], [-8.75, -20.926, 22.294], [-9.919, -9.555, 24.565], [-6.413, -7.281, 24.565], [-9.919, -14.103, 24.565], [-6.413, -11.829, 24.565], [-9.919, -18.652, 24.565], [-6.413, -16.377, 24.565], [-9.919, -23.2, 24.565], [-6.413, -20.926, 24.565], [-7.582, -9.555, 26.076], [-4.075, -7.281, 26.076], [-7.582, -14.103, 26.076], [-4.075, -11.829, 26.076], [-7.582, -18.652, 26.076], [-4.075, -16.377, 26.076], [-7.582, -23.2, 26.076], [-4.075, -20.926, 26.076]]}, "work_of_adhesion_is_capped": "The calculated work to part is larger than the metal's own work of cohesion, so the work of adhesion is the latter. The work to part is the interface's, and a margin of under about 0.1 J/m² doesn't settle which would break first.", "run_times": ["search of a film's placings with PET-MAD (156 atoms): 272 s on 16 vCPUs (AMD EPYC).", "r²SCAN+rVV10 relaxation of a slab, 5 runs (48 to 156 atoms): 54 to 815 s each on 16 vCPUs (AMD EPYC)."]}